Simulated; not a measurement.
{"formula": "In6Se7", "space_group": "P2_1/m", "property": "point defect", "of": {"defect": "F on Se's site", "site": ["Se", "2e", 0.1637, 0.25, 0.4938]}, "method": {"name": "r²SCAN+rVV10 supercell at one k-point, searched from several starting structures in PBEsol, corrected for its size, and set against HSE06's band edges", "program": "VASP 6.6.1, with our DFT code for the band edges and the permittivity, and pydefect 0.10.1 for the correction", "known_error": "Twenty donors' levels were 0.15 eV from measured ones on average, but the seven deeper than 0.1 eV were 0.4 off and the worst 1.4; formation energies were 0.5 eV off for Schottky and Frenkel pairs, nearly all in halides, and a like calculation of neutral oxygen vacancies was 0.8 eV off; those tests had no host whose gap r²SCAN closes."}, "notes": ["F₂ is taken as no richer than at 1000 K and 1 bar, and all else is at 0 K."], "caution": "Some of these results are doubtful; see the notes after them.", "structure": {"cell": {"a": 9.465, "b": 4.065, "c": 17.705, "beta": 100.79}, "sites": [["In", "2e", 0.0172, 0.25, 0.1048], ["In", "2e", 0.0679, 0.25, 0.6253], ["In", "2e", 0.328, 0.25, 0.967], ["In", "2e", 0.4709, 0.25, 0.7725], ["In", "2e", 0.6471, 0.25, 0.4529], ["In", "2e", 0.8187, 0.25, 0.6873], ["Se", "2e", 0.1218, 0.25, 0.8412], ["Se", "2e", 0.1637, 0.25, 0.4938], ["Se", "2e", 0.2429, 0.25, 0.2262], ["Se", "2e", 0.5307, 0.25, 0.0933], ["Se", "2e", 0.5559, 0.25, 0.5926], ["Se", "2e", 0.7539, 0.25, 0.3192], ["Se", "2e", 0.8303, 0.25, 0.9674]], "relaxed_in": "r²SCAN+rVV10", "starting_structure": "a calculated one from the Materials Project"}, "values": {"host_band_gap_eV": 0.31, "stable_charges": [1, 0], "transition_levels": [{"charges": "+1/0", "above_valence_band_eV": 0.3, "below_conduction_band_eV": 0.0, "kind": "shallow donor"}], "formation_energy_with_fermi_level_at_valence_band_top_eV": {"+1": 0.35, "0": 0.66}, "formation_energy_with_fermi_level_in_mid_gap_eV": 0.51, "growth_for_these_energies": {"favours_the_defect": "most", "chemical_potentials_from_elements_at_0_K_eV": {"F": -3.59, "Se": -0.75}, "in_equilibrium_with": ["the phases into which the crystal would decompose, in its place", "solid InSe from the Materials Project", "solid InF₃ from the Materials Project"]}}, "ground_state": {"method": "r²SCAN+rVV10", "program": "our DFT code", "energy_above_hull_meV_per_atom": 16, "magnetic_order": "none"}, "notes_on_the_results": {"notes": ["Charges from +1 to −1 were calculated, in a supercell of 78 atoms whose images lie 9.5 Å apart. There, at one mean-value k-point, away from Γ, VASP relaxed eleven defect structures with PBEsol, and then, with r²SCAN+rVV10, the best at each charge that the defect held. A relaxation stops, often at its first step in the second functional, once it is predicted to gain under 4 meV more in the first or 8 meV in the second, and that gain is counted. One that runs out of steps may have up to 50 meV left. The size correction (after Kumagai and Oba) uses a static permittivity of 24 to 55 by axis, from our DFT code's perturbation theory with r²SCAN. That functional gives this crystal a direct gap of only 0.06 eV, so the permittivity is a rough one, from a coarse k-mesh that avoids the points of high symmetry. Of three sites it is on the one that is lowest at a charge of +1, by 0.05 and 0.48 eV in PBEsol. Its other charges were started only there, and on another site its levels may differ. Of the seven sites that Se has, only three were calculated.", "Aligned by the mean electrostatic potential, HSE06's valence-band top lies 0.14 eV below r²SCAN+rVV10's, and its conduction-band bottom 0.14 eV above r²SCAN+rVV10's, whose gap is 0.03 eV with the supercell's settings. Since its bands meet or nearly do, r²SCAN+rVV10's edges needn't be the same states as HSE06's, so whatever rests on them is rough. Unless it is said below, a deep level stays put while those edges move, so its depth changes by that edge's shift.", "The level (+1/0) is shallow: no deeper state of its electron was found by a search that began in PBEsol, and a hydrogen-like model with a calculated band mass of 0.28 free-electron masses binds it by under 0.01 eV.", "At a charge of +1, it has 3 In at 2.28 to 2.48 Å, where Se had 3 In at 2.65 to 2.76 Å, and lies 0.6 Å off the site.", "These energies put the crystal 16 meV per atom above its competing phases of other formulas, which is within the functional's error, so it is taken as level with them, which narrows the chemical potentials' range or fixes them.", "At a charge of −1 the extra electrons spread widely from each of the search's usual starting structures that settled in PBEsol, whose conduction band lies too low. So four distorted starting structures were relaxed again at a k-point where that band lies 0.38 eV higher. The lowest structure that kept those electrons localised was relaxed in r²SCAN+rVV10 at the usual k-point, and kept them there too.", "With the Fermi level at the valence-band top, the formation energy is 1.79 eV at a charge of −1. By these runs that charge is never stable, and in a larger cell the defect may not keep it.", "With so narrow a gap in r²SCAN the bands are far from parabolic, so the band mass is rough, and so is a shallow level's depth. Only the nearest neighbours are listed, so longer bonds may be left out.", "The remaining notes are on the crystal's structure and ground state.", "The ground state's bands, in r²SCAN+rVV10, touch or overlap only slightly, and that functional can close a real gap."]}, "run_times": {"this_property": ["Our DFT code, r²SCAN single point (26 atoms, 16 k-points): 12 s on 4 vCPUs (AMD EPYC 9R05).", "Our DFT code, r²SCAN single point (26 atoms, 60 k-points): 17 s on 16 vCPUs (AMD EPYC).", "Our DFT code, r²SCAN single point with band energies, 4 runs (26 atoms): from 14 s (36 k-points, bands at 22 k-points) to 46 s (36 k-points, bands at 113 k-points) on 16 vCPUs (AMD EPYC), summing to 98 s.", "Our DFT code, HSE06 single point with band energies, 2 runs (26 atoms, 18 k-points): 5.1 min (bands at 5 k-points) and 6.7 min (bands at 2 k-points) on 32 vCPUs (AMD EPYC).", "Our DFT code, r²SCAN DFPT permittivity and Born charges with their ground state (26 atoms, 18 k-points): 13 min on 16 vCPUs (AMD EPYC).", "Our DFT code, r²SCAN DFPT Γ-point phonons with their ground state (26 atoms, 18 k-points): 97 min on 16 vCPUs (AMD EPYC).", "pydefect, finite-size charge corrections, 11 runs: 2 to 3 s each on 4 vCPUs (AMD EPYC), summing to 27 s.", "Its runs, timed or not, include those on the perfect crystal, and any on an element, but not those behind its hull of competing phases."]}}